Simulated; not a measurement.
{"formula": "TiRh6Al", "space_group": "P4/mmm", "property": "Bader charges", "method": {"name": "r²SCAN, with Bader's analysis of the density", "program": "our DFT code", "known_error": "In our tests on over 100 crystals, our DFT code's and VASP's mean charges of an element differed by 0.01 e in the median, and by about 0.3 e at most, in perchlorates, where our DFT code's match a calculation with all the electrons."}, "notes": ["A Bader charge is not an oxidation state: in a salt it's usually smaller, and in an alloy it also counts how the atoms share the space.", "Our own script averages the atoms' charges, and gives any maximum of the density on a bond between two like atoms of a non-metal or metalloid to those atoms.", "Electrons between the atoms, as in an electride, count as an atom's unless the density has a maximum there."], "structure": {"cell": {"a": 5.388, "c": 3.805}, "sites": [["Ti", "1a", 0, 0, 0], ["Rh", "2f", 0, 0.5, 0], ["Rh", "4k", 0.2522, 0.2522, 0.5], ["Al", "1c", 0.5, 0.5, 0]], "relaxed_in": "r²SCAN", "starting_structure": "a calculated one from the Alexandria database"}, "values": {"mean_charges_e": {"Ti": 1.57, "Rh": -0.6, "Al": 2.01}, "mean_basin_volumes_Å3": {"Ti": 8.8, "Rh": 16.0, "Al": 5.5}}, "ground_state": {"method": "r²SCAN", "program": "our DFT code", "energy_above_hull_meV_per_atom": 42, "magnetic_order": "none"}, "run_times": {"this_property": ["Our DFT code, r²SCAN single point with Bader charges (8 atoms, 784 k-points): 21 s on 4 vCPUs (AMD EPYC)."]}}